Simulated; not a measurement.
{"formula": "HgAl2Se4", "space_group": "I-4", "property": "band gap under pressure", "method": {"name": "r²SCAN, from cells of slightly less and more volume with the shape and atoms relaxed, at 0 K", "program": "dft", "known_error": "In our tests of r²SCAN on nine mostly stiff crystals without moments, the gap's dE/d ln V was on average 1.0 eV from the measured one and its dE/dP 7 meV per GPa, though a soft crystal's error per GPa can be many times that."}, "notes": ["The slopes leave out spin–orbit coupling, which can change them.", "The remaining notes are on the crystal's structure and ground state.", "The gap in r²SCAN is typically 20 to 30% too narrow, by our tests.", "With spin–orbit coupling a gap in r²SCAN is usually too narrow, so it needn't be nearer the real one than the gap without."], "caution": "The crystal's structure or ground state is in some doubt; see the notes after the results.", "structure": {"cell": {"a": 5.811, "c": 10.819}, "sites": [["Hg", "2a", 0, 0, 0], ["Al", "2b", 0, 0, 0.5], ["Al", "2c", 0, 0.5, 0.25], ["Se", "8g", 0.2279, 0.2307, 0.6377]], "relaxed_in": "r²SCAN", "starting_structure": "a measured one from the Crystallography Open Database"}, "values": {"gap_slope_with_pressure_meV_per_GPa": 63.2, "gap_slope_with_log_volume_eV": -2.41, "least_direct_gap_slope_with_log_volume_eV": -2.41, "hydrostatic_bulk_modulus_GPa": 38.2}, "measured": ["Measured: bulk modulus 66 GPa (defect chalcopyrite, second-order Birch-Murnaghan fit, high-pressure X-ray diffraction).", "Measured: bulk modulus 66 GPa (defect chalcopyrite)."], "ground_state": {"method": "r²SCAN", "program": "dft", "energy_above_hull_meV_per_atom": 0, "band_gap_eV": 1.94, "band_gap_with_spin_orbit_eV": 1.82, "magnetic_order": "none"}, "notes_on_the_results": {"notes": ["With 2% less and more volume (steps of 0.02 in ln V), and the shape and atoms relaxed, the pressure changes by +0.79 and −0.73 GPa, which is a bulk modulus of 38.2 GPa. Each 1% of volume changes a by 0.38% and c by 0.25%.", "The r²SCAN gap changes by +47 meV when squeezed and by −50 meV when stretched, so dE/d ln V is −2.41 eV and dE/dP is 63.2 meV per GPa.", "The gap stays direct, so the least direct gap has nearly the same slope.", "The remaining notes are on the crystal's structure and ground state.", "Learned potentials relaxed some other structures of this formula and put them higher, and DFT didn't calculate them, so one may still be lower."]}, "run_times": {"this_property": ["r²SCAN relaxation in a fixed cell, 5 runs (7 atoms, 200 k-points): from 7 s (1 step) to 14 s (4 steps) on 16 vCPUs (AMD EPYC), summing to 50 s.", "r²SCAN single point with band energies, 3 runs (7 atoms, 4×4×4 k-mesh, bands at 44 k-points): 12 to 15 s each on 4 vCPUs (AMD EPYC), summing to 41 s.", "Together these used 16 vCPU-minutes."]}}